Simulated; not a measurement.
{"formula": "NbV2B4", "space_group": "Immm", "property": "surface energy and work function", "of": {"face": "(1 1 2)", "termination": "B, with VB at 0.18 Å beneath it as cut"}, "method": {"name": "r²SCAN on a slab", "program": "dft", "known_error": "In our r²SCAN tests, work functions were 0.2 eV too low on average and up to 0.7 (37 faces of 16 crystals), and five elements' mean surface energies within 21% of measurement; compounds' are untested."}, "notes": ["The surface stress is rough: in our test on one face of a metal, it went from 0.8 to 1.9 N/m with the mesh and the thickness.", "The slab is bare and stoichiometric. A learned potential (PET-OMat) chose its cut and starting positions, from which r²SCAN relaxed it. A reconstruction may have been missed, and no other thickness was tried."], "values": {"surface_energy_J_per_m2": 2.86, "work_function_eV": 4.65, "tensile_surface_stress_averaged_over_directions_N_per_m": 3.4, "outer_atoms_move_out_from_slab_middle_A": {"B": -0.11}}, "structure": {"cell": {"a": 3.033, "b": 3.148, "c": 13.382}, "sites": [["Nb", "2a", 0, 0, 0], ["V", "4j", 0.5, 0, 0.1883], ["B", "4i", 0, 0, 0.4304], ["B", "4j", 0.5, 0, 0.3592]], "relaxed_in": "r²SCAN", "starting_structure": "a calculated one from the Alexandria database", "slab": {"atoms": 35, "thickness_A": 10.4, "surface_cell": {"a": 4.37, "b": 7.04, "gamma": 90.7}}}, "ground_state": {"method": "r²SCAN", "program": "dft", "energy_above_hull_meV_per_atom": 13, "magnetic_order": "none"}, "notes_on_the_results": {"notes": ["The cut breaks 19.5 Nb–B (2.38 to 2.45 Å), 19.5 V–B (2.24 to 2.28 Å), 19.5 V–V (2.74 to 3.15 Å), 6.5 B–B (1.79 Å), 6.5 Nb–Nb (3.03 to 3.15 Å) and 6.5 Nb–V (2.94 Å) bonds per nm², for the two new faces together."]}, "run_times": {"this_property": ["The learned potential PET-OMat, first guess at the structure, which DFT may not use (7 atoms): 9 s on 4 vCPUs (Intel Xeon).", "The learned potential PET-OMat, screening and relaxations of candidate slabs, 3 runs (at most 112 atoms): from 32 s (1 face) to 2.3 min (14 faces) on 16 vCPUs, summing to 3.8 min.", "r²SCAN relaxation in a fixed cell (35 atoms, 54 k-points, cell with vacuum, 5 steps): 4 s on one H100 GPU.", "r²SCAN relaxation in a fixed cell, 3 runs (cell with vacuum): from 12 s (14 atoms, 144 k-points, 5 steps) to 64 s (56 atoms, 36 k-points, 6 steps) on 16 vCPUs (Intel Xeon), summing to 2.0 min.", "r²SCAN single point, 3 runs: from 45 s (7 atoms, 3,240 k-points) to 1.8 min (35 atoms, 104 k-points, cell with vacuum) on 4 vCPUs (Intel Xeon 6975P-C), summing to 3.7 min.", "r²SCAN single point, 5 runs: from 22 s (7 atoms, 3,168 k-points) to 71 s (56 atoms, 72 k-points, cell with vacuum) on 16 vCPUs (Intel Xeon), summing to 3.2 min.", "Together these used 2.7 vCPU-hours and 4 s of an H100.", "These runs were for 4 cuts of its faces together."]}}